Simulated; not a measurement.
{"formula": "LaPtCuIn5", "space_group": "Imm2", "property": "plasma frequency and Fermi velocity", "method": {"name": "r²SCAN", "program": "The DFT code and BoltzTraP2 26.3.1", "known_error": "In our tests on 28 metals, its plasma frequencies missed the measured ones by 13% in the median and were mostly too high, most of all in the magnets Fe and FeSn, at 1.7 and 2.6 times the measured."}, "notes": ["BoltzTraP2 interpolated the bands from 524 irreducible k-points. The sums over the Fermi surface are at 300 K, without spin–orbit coupling. The plasma frequency is Drude's, unscreened. All electrons are taken to have one mean free path λ, which isn't calculated. Correlations that make electrons heavier are left out."], "structure": {"cell": {"a": 4.34, "b": 7.984, "c": 10.467}, "sites": [["La", "2a", 0, 0, 0], ["Pt", "2b", 0, 0.5, 0.2613], ["Cu", "2b", 0, 0.5, 0.7505], ["In", "2b", 0, 0.5, 1.0029], ["In", "4d", 0, 0.1895, 0.3555], ["In", "4d", 0, 0.1964, 0.6601]], "relaxed_in": "r²SCAN", "starting_structure": "a calculated one from the Open Quantum Materials Database"}, "values": {"plasma_frequency_eV": 4.06, "rms_fermi_velocity_1e5_m_per_s": 6.63, "resistivity_times_mean_free_path_1e-16_ohm_m2": 21.0, "lowest_plasma_frequency_eV": 3.55, "highest_plasma_frequency_eV": 4.73, "resistivity_times_mean_free_path_along_best_axis_1e-16_ohm_m2": 16.2, "resistivity_times_mean_free_path_along_worst_axis_1e-16_ohm_m2": 25.6}, "ground_state": {"method": "r²SCAN", "program": "dft", "energy_above_hull_meV_per_atom": 61, "magnetic_order": "none"}, "notes_on_the_results": {"notes": ["The plasma frequency is 4.73 eV along a, 3.80 along c and 3.55 along b, with a root mean square of 4.06. On their own k-mesh, these sums have 0.32 states per eV and atom at the Fermi level.", "The resistivity times λ is 16.2 × 10⁻¹⁶ Ω m² along a, 23.9 along c and 25.6 along b, with a harmonic mean of 21.0."]}, "run_times": {"this_property": ["r²SCAN single point with band energies (8 atoms, 288 k-points, bands at 78 k-points): 29 s on 4 vCPUs (AMD EPYC).", "r²SCAN single point with band energies, 4 runs (8 atoms, 288 k-points): from 16 s (bands at 200 k-points) to 33 s (bands at 320 k-points) on 16 vCPUs (AMD EPYC), summing to 1.7 min.", "BoltzTraP2, band interpolation and Boltzmann transport, 3 runs (8 atoms, 4 bands): from 5 s (78 irreducible k-points) to 8 s (524 irreducible k-points) on 4 vCPUs (AMD EPYC), summing to 20 s.", "Together these used 31 vCPU-minutes."]}}